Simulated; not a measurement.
{"formula": "Mg2AgGa2Al2", "space_group": "C2/m", "property": "optical response and colour of a metal", "method": {"name": "r²SCAN", "program": "dft", "known_error": "In our tests on 21 metals, its reflectance near 633 nm missed the measured one by 4 percentage points in the median, but by 19 to 28 in copper, TiN and AuAl₂, and in an earlier test by 38 in VN."}, "notes": ["The spectrum is that of independent particles, without local fields or spin–orbit coupling. The free electrons' damping isn't calculated, but taken as 0.1 eV. The transitions between bands are smeared by 0.1 eV, and their lifetimes, which would smooth peaks and dips, are left out.", "A reflectance is a flat surface's at normal incidence, and the colour is that of its mirror reflection in daylight. They and ε are means over polarisations. The film is free-standing and has that mean ε, and the sunlight is AM1.5G. The sphere is far smaller than the wavelength, and a value for a range is a mean over photon energy.", "The lowest plasmon is taken as the first energy at which ε₁ rises through zero with an ε₂ under 2, or under 5 if that zero is sharp. The strongest peak of energy loss can lie far higher. Over 8 eV ε₁ often grazes zero, so the plasmon can be many eV wide, and another zero could have counted. Its energy hasn't been tested against measurement."], "structure": {"cell": {"a": 11.181, "b": 4.115, "c": 6.344, "beta": 112.94}, "sites": [["Mg", "4i", 0.3888, 0, 0.6591], ["Ag", "2a", 0, 0, 0], ["Ga", "4i", 0.1068, 0, 0.6815], ["Al", "4i", 0.2492, 0, 0.1534]], "relaxed_in": "r²SCAN", "starting_structure": "a calculated one from the Alexandria database"}, "values": {"unscreened_plasma_energy_of_free_electrons_eV": 6.9, "least_unscreened_plasma_energy_over_polarisations_eV": 6.09, "polarisation_of_plasmon_and_onset": "in the direction in which the crystal conducts best", "lowest_plasmon_eV": 13.08, "interband_onset_eV": null, "reflectance_percent": {"450 nm": 74, "550 nm": 71, "633 nm": 70, "650 nm": 70}, "permittivity_at_633_nm": {"ε1": -17, "ε2": 27}, "interband_ε2": {"0.5 eV": 72, "0.75 eV": 58, "1 eV": 44, "1.25 eV": 34, "1.5 eV": 30, "2 eV": 26, "3 eV": 13, "5 eV": 2.7}, "plasmonic_quality_−ε1/ε2_at_633_nm": 0.64, "colour_CIELAB": {"L*": 88, "a*": 0, "b*": -2, "C*": 2}, "sunlight_absorbed_by_an_opaque_piece_percent": 25, "daylight_through_a_10_nm_film_percent": 15, "width_of_hyperbolic_range_eV": 0.0, "absorption_of_a_small_sphere_in_water_um2_per_um3": {"400 to 700 nm": 9.1, "700 to 1350 nm": 3.4}, "mean_interband_ε2_from_800_to_2500_nm": 46}, "ground_state": {"method": "r²SCAN", "program": "dft", "energy_above_hull_meV_per_atom": 118, "magnetic_order": "none"}, "notes_on_the_results": {"notes": ["The free electrons' plasma energy is 6.90 eV (7.7 at 10° from a, 6.8 along b and 6.1 at 33° from c). The plasmon is given for light polarised in the direction in which the crystal conducts best. With the transitions between bands, the lowest plasmon lies at 13.08 eV, where that polarisation's ε₁ rises through zero and ε₂, with the free electrons' part, is 0.34.", "For light polarised in the direction in which the crystal conducts best, the ε₂ of the transitions between bands is already over 1 at 0.3 eV, the lowest energy that is looked at, so no onset is given. A clear window, in which it stays under 1 just above the plasmon, is looked for only where the plasmon lies under 5 eV.", "At 633 nm, by axis, ε is −31 + 40i at 41° from c, −21 + 19i at 18° from a and 1.1 + 22i along b. Depending on the polarisation, the reflectance runs from 54 to 78%, a contrast of 24 points.", "The absorption of a small sphere of it in water has no strong, clear peak between 0.5 and 5 eV, but rises to 96 μm² per μm³ by 5 eV. The sphere's plasmon needs ε₁ near −3.5 and a small ε₂.", "From 1.93 eV to 2.40 eV, ε₁ is negative for one polarisation and positive for another. But to count as hyperbolic it has to be larger in size than ε₂ in both, and no such range is 0.05 eV wide. Within that stretch it comes nearest at 2.28 eV, where ε is −29 + 22i at 41° from c and 3.6 + 29i along b."]}, "run_times": {"this_property": ["r²SCAN single point with independent-particle optics (7 atoms, 525 k-points, 78 bands, k·p interpolation between the k-points): 78 s on 4 vCPUs (Intel Xeon)."]}}